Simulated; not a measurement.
{"formula": "V0.75Ti0.25B2", "space_group": "P6/mmm", "property": "random alloy", "of": {"alloy": "V1-xTixB2", "x": 0.25}, "method": {"name": "r²SCAN on a special quasirandom cell of 60 atoms, at 0 K and without the entropy of mixing", "program": "The DFT code, and icet 4.0 for the arrangement", "known_error": "We have no test on such alloys, and in our tests on eight alloys of two metals, the mixing energy missed the measured or fitted one by 17 meV per atom on average, and by 48 in Cu–Au."}, "notes": ["The distances are means over each shared site's 12 nearest atoms.", "The formation energy is relative to ω-Ti (lower in r²SCAN than its usual form), bcc V and α-rhombohedral B."], "values": {"mixing_energy_meV_per_atom": 7.2, "interaction_parameter_eV_per_shared_site": 0.115, "formation_energy_eV_per_atom": -0.852, "density_g_per_cm3": 5.01, "volume_Å3_per_atom": 7.93, "volume_above_vegards_law_percent": -0.1, "mean_nearest_neighbour_distances_Å": {"V–B": 2.31, "Ti–B": 2.32}}, "structure": {"cell": {"a": 2.995, "c": 3.063}, "sites": [[{"V": 0.75, "Ti": 0.25}, "1a", 0, 0, 0], ["B", "2d", "1/3", "2/3", 0.5]], "relaxed_in": "r²SCAN", "starting_structure": "one between the relaxed VB2 and TiB2, both begun in the structure of VB2, which is a measured one from the Crystallography Open Database"}, "ground_state": {"method": "r²SCAN", "program": "dft", "energy_above_hull_meV_per_atom": 7}, "notes_on_the_results": {"notes": ["The mixing energy takes the end members on the cell's own k-points, and would be 7.0 meV per atom with them on their usual meshes. In our tests on small cells of metals, the k-points left errors of up to 4 meV per atom in the mixing energy.", "Neither end member was found to have moments, and the cell was calculated without spin. Another cell, which was started with parallel spins on V, gave a mixing energy of 7.2 meV per atom, at x = 0.25.", "The structure is the supercell's average, in VB2's symmetry, and the atoms lie up to 0.03 Å from its sites. A learned potential took the relaxation's first steps, and DFT finished it."]}, "run_times": {"this_property": ["r²SCAN single point, 9 runs: from 3 s (3 atoms, 8×8×8 k-mesh, spin-polarised) to 9 s (3 atoms, 4,320 k-points) on 4 vCPUs, summing to 42 s.", "r²SCAN relaxation, 2 runs (3 atoms): 6 s (1,764 k-points, 6 steps) and 13 s (22×22×22 k-mesh, 5 steps) on 4 vCPUs (Intel Xeon).", "r²SCAN single point with band energies (3 atoms, 13×13×13 k-mesh, bands at 632 k-points): 5 s on 4 vCPUs (AMD EPYC).", "The learned potential PET-MAD, first guess at the structure, which DFT may not use (3 atoms): 12 s on 4 vCPUs (Intel Xeon).", "r²SCAN single point, 5 runs (3 atoms): from 4 s (448 k-points, spin-polarised) to 17 s (4,320 k-points) on 4 vCPUs (AMD EPYC), summing to 35 s.", "r²SCAN single point, 2 runs (60 atoms, 6×6×6 k-mesh): 98 s to 1.7 min each on 16 vCPUs (AMD EPYC).", "r²SCAN relaxation, 2 runs (3 atoms): 6 s (12×12×12 k-mesh, 6 steps) and 16 s (10,164 k-points, 7 steps) on 4 vCPUs (AMD EPYC).", "r²SCAN relaxation, 3 runs (60 atoms, 100 k-points, 4 steps): from 2.3 min to 4.1 min (spin-polarised) on 16 vCPUs, summing to 9.4 min.", "r²SCAN single point with band energies (3 atoms, 2,028 k-points, bands at 580 k-points): 6 s on 4 vCPUs (AMD EPYC).", "The learned potential PET-OMat, relaxations of the shaken end members, with the choice of their supercell (60 atoms): 19 s on 4 vCPUs (Intel Xeon).", "icet and the learned potential PET-OMat, search for a special quasirandom structure, and its relaxation to start DFT from (60 atoms): 21 s on 4 vCPUs (Intel Xeon).", "Together these used 3.6 vCPU-hours.", "Its runs, timed or not, include those on its pure end members."]}}